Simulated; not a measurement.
{"formula": "Ti4AgIn", "space_group": "Cmmm", "property": "Bader charges", "method": {"name": "r²SCAN, with Bader's analysis of the density", "program": "our DFT code", "known_error": "In our tests on over 100 crystals, our DFT code's and VASP's mean charges of an element differed by 0.01 e in the median, and by about 0.3 e at most, in perchlorates, where our DFT code's match a calculation with all the electrons."}, "notes": ["A Bader charge is not an oxidation state: in a salt it's usually smaller, and in an alloy it also counts how the atoms share the space.", "Our own script averages the atoms' charges, and gives any maximum of the density on a bond between two like atoms of a non-metal or metalloid to those atoms.", "Electrons between the atoms, as in an electride, count as an atom's unless the density has a maximum there."], "caution": "Some of these results are doubtful; see the notes after them.", "structure": {"cell": {"a": 3.997, "b": 13.355, "c": 3.995}, "sites": [["Ti", "4i", 0, 0.3238, 0], ["Ti", "4j", 0, 0.1752, 0.5], ["Ag", "2a", 0, 0, 0], ["In", "2c", 0.5, 0, 0.5]], "relaxed_in": "r²SCAN", "starting_structure": "a calculated one from the Alexandria database"}, "values": {"mean_charges_e": {"Ti": null, "Ag": -1.07, "In": -0.56}, "mean_basin_volumes_Å3": {"Ti": 14.6, "Ag": 22.8, "In": 23.2}, "electrons_outside_the_atoms_per_formula_unit": null}, "ground_state": {"method": "r²SCAN", "program": "our DFT code", "energy_above_hull_meV_per_atom": 6, "magnetic_order": "none"}, "notes_on_the_results": {"notes": ["The density has maxima away from the nuclei, whose 0.49 electrons per formula unit belong to no atom.", "Some are so faint that a small change of the density could remove them. Ti has +0.53 e with them and about +0.41 without, so its charge is not settled."]}, "run_times": {"this_property": ["Our DFT code, r²SCAN single point with Bader charges (6 atoms, 864 k-points): 42 s on 4 vCPUs (AMD EPYC)."]}}